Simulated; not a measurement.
{"formula": "CrUS4", "space_group": "P2/m", "property": "Bader charges", "method": {"name": "r²SCAN+rVV10, with Bader's analysis of the density", "program": "our DFT code", "known_error": "In our tests on over 100 crystals, our DFT code's and VASP's mean charges of an element differed by 0.01 e in the median, and by about 0.3 e at most, in perchlorates, where our DFT code's match a calculation with all the electrons."}, "notes": ["Sites are numbered by element in the order of the structure's list, and are given only where an element's atoms differ by 0.05 e or more.", "A Bader charge is not an oxidation state: in a salt it's usually smaller, and in an alloy it also counts how the atoms share the space.", "Our own script averages the atoms' charges, and gives any maximum of the density on a bond between two like atoms of a non-metal or metalloid to those atoms.", "The values leave out spin–orbit coupling.", "The remaining notes are on the crystal's structure and ground state.", "A partly filled 5f shell has several states in r²SCAN, and a calculation can end in one that is up to 0.1 eV per atom above the lowest, with another gap and another ranking of the magnetic orders.", "The ground state's moments on uranium are the spins alone, without the orbital moments that spin–orbit coupling brings. The real moments on uranium, and their order, may be quite different, or they may vanish.", "r²SCAN puts the filled 5f levels of uranium too high and the empty ones too low, so the real gap may be much wider than r²SCAN's.", "With spin–orbit coupling a gap in r²SCAN+rVV10 is usually too narrow, so it needn't be nearer the real one than the gap without.", "r²SCAN+rVV10 can choose the wrong magnetic order, or give one to a crystal that really has none."], "caution": "The crystal's structure or ground state is in some doubt; see the notes after the results.", "values": {"mean_charges_e": {"Cr": 1.39, "U": 2.14, "S": -0.88}, "charges_of_unlike_sites_e": {"S1": -0.91, "S2": -0.86}, "mean_basin_volumes_Å3": {"Cr": 10.1, "U": 18.1, "S": 26.6}}, "structure": {"cell": {"a": 6.159, "b": 3.766, "c": 5.809, "beta": 89.54}, "sites": [["Cr", "1a", 0, 0, 0], ["U", "1e", 0.5, 0.5, 0], ["S", "2m", 0.3113, 0, 0.2484], ["S", "2n", 0.1452, 0.5, 0.7703]], "relaxed_in": "r²SCAN+rVV10", "starting_structure": "a calculated one from the Alexandria database"}, "ground_state": {"method": "r²SCAN+rVV10", "program": "our DFT code", "energy_above_hull_meV_per_atom": 75, "magnetic_order": "ferromagnetic", "kind_of_order_is_decided_in_this_method": false}, "notes_on_the_results": {"notes": ["The remaining notes are on the crystal's structure and ground state.", "The magnetic order is undecided, since the lowest states are too close to rank with confidence."]}, "run_times": {"this_property": ["Our DFT code, r²SCAN+rVV10 single point with Bader charges (6 atoms, 288 k-points, spin-polarised): 28 s on 16 vCPUs (Intel Xeon)."]}}